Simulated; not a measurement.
{"formula": "La4CuAu2Sb8", "space_group": "I-42m", "property": "Bader charges", "method": {"name": "r²SCAN+rVV10, with Bader's analysis of the density", "program": "our DFT code", "known_error": "In our tests on over 100 crystals, our DFT code's and VASP's mean charges of an element differed by 0.01 e in the median, and by about 0.3 e at most, in perchlorates, where our DFT code's match a calculation with all the electrons."}, "notes": ["A Bader charge is not an oxidation state: in a salt it's usually smaller, and in an alloy it also counts how the atoms share the space.", "Our own script averages the atoms' charges, and gives any maximum of the density on a bond between two like atoms of a non-metal or metalloid to those atoms.", "Electrons between the atoms, as in an electride, count as an atom's unless the density has a maximum there.", "The values leave out spin–orbit coupling."], "values": {"mean_charges_e": {"La": 1.53, "Cu": 0.0, "Au": -0.85, "Sb": -0.55}, "mean_basin_volumes_Å3": {"La": 22.6, "Cu": 14.7, "Au": 24.4, "Sb": 31.6}}, "structure": {"cell": {"a": 6.318, "c": 20.369}, "sites": [["La", "8i", 0.2506, 0.2506, 0.1232], ["Cu", "2a", 0, 0, 0], ["Au", "4c", 0, 0.5, 0], ["Sb", "4d", 0, 0.5, 0.25], ["Sb", "4e", 0, 0, 0.2498], ["Sb", "8i", 0.2483, 0.2483, 0.923]], "relaxed_in": "r²SCAN+rVV10", "starting_structure": "a calculated one, made by putting other elements into a structure from the Materials Project or the Crystallography Open Database and relaxing it with the learned potential PET-OMat"}, "ground_state": {"method": "r²SCAN+rVV10", "program": "our DFT code", "energy_above_hull_meV_per_atom": 21, "magnetic_order": "none"}, "run_times": {"this_property": ["Our DFT code, r²SCAN+rVV10 single point with Bader charges (15 atoms, 243 k-points): 33 s on 16 vCPUs (AMD EPYC)."]}}